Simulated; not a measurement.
{"formula": "MgAl2I8", "space_group": "C2/m", "property": "electric field gradients and quadrupole couplings", "method": {"name": "r²SCAN+rVV10", "program": "dft", "known_error": "In our tests on 74 crystals, 83 quadrupole couplings of various elements lay typically 10% from the measured ones, and within 25% four times in five, though small ones can be far off."}, "notes": ["The gradients are for atoms at rest. Vzz is the tensor's principal value of largest size. A coupling is the size of eQVzz/h, for the isotope's tabulated quadrupole moment Q (Stone, IAEA, INDC(NDS)-0833, 2021). A site's number counts its element's sites in the structure's order.", "Spin–orbit coupling is left out, which can move the gradients at and beside I. In our tests it moved some heavy elements' by next to nothing, and Bi's in Bi₂Se₃ by over half.", "The remaining notes are on the crystal's structure and ground state.", "The gap of a halide in r²SCAN+rVV10 is typically 25 to 35% too narrow, by our tests.", "With spin–orbit coupling a gap in r²SCAN+rVV10 is usually too narrow, so it needn't be nearer the real one than the gap without."], "caution": "Some of these results are doubtful; see the notes after them.", "structure": {"cell": {"a": 14.535, "b": 8.722, "c": 6.847, "beta": 91.97}, "sites": [["Mg", "2a", 0, 0, 0], ["Al", "4i", 0.1741, 0, 0.6216], ["I", "4i", 0.1739, 0, 0.2482], ["I", "4i", 0.3391, 0, 0.7378], ["I", "8j", 0.0843, 0.2297, 0.7571]], "relaxed_in": "r²SCAN+rVV10", "starting_structure": "a calculated one from the Alexandria database"}, "values": {"sites": {"Mg": {"Vzz_1e21_V_per_m2": 0.64, "asymmetry": 0.02, "isotope": "25Mg", "quadrupole_coupling_size_MHz": 3.07, "highest_NQR_line_MHz": 0.921}, "Al": {"Vzz_1e21_V_per_m2": -1.03, "asymmetry": 0.68, "isotope": "27Al", "quadrupole_coupling_size_MHz": 3.64, "highest_NQR_line_MHz": 1.01}, "I1": {"Vzz_1e21_V_per_m2": 46.3, "asymmetry": 0.44, "Vzz_axis": "towards a neighbouring Al", "isotope": "127I", "quadrupole_coupling_size_MHz": 770, "highest_NQR_line_MHz": 223}, "I2": {"Vzz_1e21_V_per_m2": 51.5, "asymmetry": 0.0, "Vzz_axis": "towards a neighbouring Al", "isotope": "127I", "quadrupole_coupling_size_MHz": 856, "highest_NQR_line_MHz": 257}, "I3": {"Vzz_1e21_V_per_m2": 38.1, "asymmetry": 0.9, "Vzz_axis": "towards a neighbouring Al", "isotope": "127I", "quadrupole_coupling_size_MHz": 633, "highest_NQR_line_MHz": 170}}}, "ground_state": {"method": "r²SCAN+rVV10", "program": "dft", "energy_above_hull_meV_per_atom": 7, "magnetic_order": "none"}, "notes_on_the_results": {"notes": ["By Löwdin's projections, I1's p orbital along the axis of Vzz holds 1.55 electrons, and the two across it 1.89 each on average; I2's p orbital along the axis of Vzz holds 1.52 electrons, and the two across it 1.90 each on average; I3's p orbital along the axis of Vzz holds 1.57 electrons, and the two across it 1.88 each on average. These counts move charge from anions to cations, so they compare only between sites with like neighbours, and to about 0.03 electron. In our tests such counts followed large changes of a gradient, but not always those of about 10%.", "Where the asymmetry is near 1, Vzz's sign and axis say little.", "The remaining notes are on the crystal's structure and ground state.", "The crystal's relaxation moved far from the starting structure.", "The crystal lies 7 meV per atom above another structure of this formula, one built by analogy with a form of MgAl₂Cl₈, in space group C2/c."]}, "run_times": {"this_property": ["r²SCAN+rVV10 single point with electric field gradients (11 atoms, 90 k-points): 16 s on 16 vCPUs (Intel Xeon).", "r²SCAN+rVV10 single point (11 atoms, 90 k-points): 18 s on 16 vCPUs (Intel Xeon).", "Together these used 9.1 vCPU-minutes."]}}